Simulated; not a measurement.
{"formula": "Pd2AuSi4", "space_group": "R-3m", "property": "Mössbauer parameters", "of": {"nucleus": "197Au"}, "method": {"name": "r²SCAN", "program": "dft", "known_error": "Those of linear gold(I) were 11 to 38% too small, and those of square-planar gold(III) up to 1.9 mm/s off, most of all where the measured one is near zero."}, "notes": ["Spin–orbit coupling is left out, which can move the gradients at and beside Au. In our tests it moved some heavy elements' by next to nothing, and Bi's in Bi₂Se₃ by over half.", "The line was fitted to shifts from −1.47 to +2.45 mm/s, so one outside that range may be further off."], "structure": {"cell": {"a": 3.879, "c": 26.36}, "sites": [["Pd", "6c", 0, 0, 0.1024], ["Au", "3a", 0, 0, 0], ["Si", "6c", 0, 0, 0.1944], ["Si", "6c", 0, 0, 0.3871]], "relaxed_in": "r²SCAN", "starting_structure": "a guess, made by putting other elements into a known structure and scaling its cell"}, "values": {"sites": {"Au": {"isomer_shift_mm_per_s": null, "quadrupole_splitting_mm_per_s": -1.58, "Vzz_1e21_V_per_m2": -14.9, "asymmetry": 0, "Vzz_axis": "along c (towards a neighbouring Pd)"}}}, "ground_state": {"method": "r²SCAN", "program": "dft", "energy_above_hull_meV_per_atom": 152, "magnetic_order": "none"}, "notes_on_the_results": {"notes": ["The parameters are for atoms at rest. Velocities are for the γ ray of 77.3 keV. The splitting has the sign of eQVzz, for the ground level's tabulated quadrupole moment Q of +547 mb (Stone, IAEA, INDC(NDS)-0833, 2021).", "At Au the isomer shift comes out as +3.10 mm/s.", "By Löwdin's projections in the DFT code, Au's d orbitals hold 9.51 electrons, and dxy + dx²−y² − (dxz + dyz)/2 − dz² is 0.00, with z along the axis of Vzz. These counts move charge from anions to cations, so they compare only between sites with like neighbours, and to about 0.03 electron. A positive imbalance makes Vzz more positive, but uneven p orbitals, which aren't counted, often outweigh it.", "The isomer shift is against a source in Pt, from the density at the nucleus by a straight line that is fitted to the measured shifts of 12 sites. It misses those by nearly a fifth of their range, so the shift isn't given as a value."]}, "run_times": {"this_property": ["r²SCAN single point with electric field gradients (7 atoms, 4,624 k-points): 83 s on 4 vCPUs (Intel Xeon).", "r²SCAN single point with electric field gradients on a coarser k-mesh as a check (7 atoms, 2,000 k-points): 49 s on 4 vCPUs (Intel Xeon).", "r²SCAN single point (7 atoms, 800 k-points): 14 s on 4 vCPUs (AMD EPYC).", "Together these used 9.7 vCPU-minutes."]}}